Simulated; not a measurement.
{"formula": "VCuSb", "space_group": "I4/mmm", "property": "altermagnetism and spin splitting", "method": {"name": "r²SCAN", "program": "The DFT code and BoltzTraP2 26.3.1", "known_error": "Its classing of a given order agreed with a second analysis for all 137 antiferromagnets in our tests, and r²SCAN overstated the largest splitting by 40% in the one metal that we set against photoemission (Yang et al., arXiv:2405.12575)."}, "notes": ["In the calculated order, spins are opposed in all of the V–V pairs at 2.77 Å and in none at 3.92 Å. The real crystal's pattern can be another."], "caution": "The crystal's structure or ground state is in some doubt; see the notes after the results.", "structure": {"cell": {"a": 3.923, "c": 13.074}, "sites": [["V", "4c", 0, 0.5, 0], ["Cu", "4e", 0, 0, 0.1401], ["Sb", "4e", 0, 0, 0.3456]], "relaxed_in": "r²SCAN", "starting_structure": "a calculated one from the Alexandria database"}, "values": {"is_altermagnet": true, "largest_spin_moment_within_a_sphere_μB": 1.47, "wave_type": "d", "mean_splitting_in_the_top_1_eV_of_filled_states_eV": 0.113, "mean_splitting_in_the_bottom_1_eV_of_empty_states_eV": 0.12, "largest_splitting_in_those_filled_states_eV": 0.538, "largest_spin_polarisation_of_a_current_percent": 24, "is_clearly_below_other_sorts_of_order": false, "best_other_order_less_best_altermagnet_meV_per_magnetic_atom": 1.2}, "ground_state": {"method": "r²SCAN", "program": "dft", "energy_above_hull_meV_per_atom": 55, "magnetic_order": "antiferromagnetic"}, "notes_on_the_results": {"notes": ["It is an altermagnet, of d-wave type. No translation or inversion takes one spin's atoms to the other's, but a fourfold rotation does. So the two spins' bands are split, with a sign that changes across two surfaces through Γ. Of the orders that were searched, the best that isn't an altermagnet lies within 4 meV per V of it, which is too close to rank. The two oppose about the same shares of the near pairs of spins, so a list of orders by those shares may show them as one. An order that alternates from cell to cell is no altermagnet. For each of the 3 distinct ways to double the cell, the one that is most like this order was also run, with no atom moved from this order's own relaxed structure. The lowest of those, which alternates across the (001) planes, lies 4.7 meV per V higher. The energy that is given for the best other order counts the lowest of the doubled cells too.", "The splittings leave out spin–orbit coupling, and are between each band and the same band of the other spin at its k-point. A mean splitting is over a mesh of 1,009 k-points that is skewed to keep off the planes where symmetry allows no splitting. The largest splitting found in the top 1 eV of the filled states is 0.54 eV, between −0.89 and −0.35 eV from the Fermi level, at the zone-boundary point k = (0.5, 0, 0.5). Bands are paired in order of energy, which understates a splitting where they cross. By BoltzTraP2, at 300 K and with one relaxation time for both spins, a current is polarised by up to 24%, one way along [0 1 0] and the other way along [1 0 0]. Here k is in the reciprocal axes of the conventional cell.", "The remaining notes are on the crystal's structure and ground state.", "Only some starts reach its moments, and DFT often gives such a metal moments that the real one lacks, so this one's may not be real."]}, "run_times": {"this_property": ["r²SCAN single point with band energies (6 atoms, 1,024 k-points, bands at 504 k-points, spin-polarised): 26 s on 16 vCPUs (Intel Xeon).", "BoltzTraP2, band interpolation and Boltzmann transport for one spin (6 atoms, 5 bands, 363 irreducible k-points): 3 s on 16 vCPUs (AMD EPYC).", "r²SCAN single point, 2 runs (spin-polarised): 12 s (6 atoms, 576 k-points) and 17 s (12 atoms, 288 k-points) on 4 vCPUs (AMD EPYC).", "r²SCAN single point, 4 runs (12 atoms, 288 k-points, spin-polarised): 19 to 89 s each on 16 vCPUs (Intel Xeon), summing to 3.1 min.", "Together these used 60 vCPU-minutes."]}}